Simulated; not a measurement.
{"step": "AlCl4* → AlCl3* + Cl*", "face": "γ-TiAl(110)", "about": "Part of a network of reactions for the thermal atomic layer deposition of TiAl on itself. The slab was cut from the crystal at rev-vdW-DF2's lattice (a = 2.808, c = 4.064 Å), and is 8.4 Å thick, with its lowest 57% of atoms held and Al outermost. Its indices are those of the usual four-atom cell, whose a is √2 times that one. In rev-vdW-DF2 it had the lowest surface energy, by only 1 to 3%, of 8 endings of 5 low-index faces that aren't polar, each in its smallest cell, at chemical potentials midway between those of the film's equilibria with its two neighbouring solids. In rev-vdW-DF2's tests of this slab with Cl, CO and an adatom, a finer k-mesh than the energies' moved an energy of adsorption by up to 0.02 eV (1.3%), a wider cell (where the site was the same) by 0.02 eV (1.4%), and more held layers by 0.09 eV (6.0%), where the percentages are of those energies' mean size. The film is taken to be this form of the crystal, though it may grow in another, or be amorphous. The clean slab has no moment in rev-vdW-DF2, but r²SCAN+rVV10 has a magnetic state that is 5 meV an atom lower, which isn't used.", "method": "Plane-wave PAW DFT in our DFT code. rev-vdW-DF2 made the structures and vibrations, from starts that learned potentials proposed, and r²SCAN+rVV10, optB88-vdW and RPBE are single points on those structures. optB88-vdW is close kin to rev-vdW-DF2, so their agreement shows little, and RPBE has no dispersion, so it binds large fragments too weakly. A star marks what is adsorbed. Each fragment is alone in its cell on a clean face, where a film that grows is crowded and rough. Energies are electronic, with no zero-point energy unless they say so. The slab is Al48Ti36, with its lowest 48 atoms held, in a cell of 1.37 nm² by 25 Å, with a dipole correction. Its k-mesh is 2×2 shifted for structures and 3×3 for energies, which are extrapolated from a Gaussian smearing of 0.2 eV. Each energy had a search for lower electronic states. rev-vdW-DF2's also tested for a magnet, and the other methods have spin only where it found one. Wavenumbers are with the slab held still, so by the reduced mass the stretch of a bond to one of its atoms is too low, by up to about half where that atom is much the lighter. Reactants and products are each at their lowest found, and apart, from runs that aren't among those timed here. For a metal complex that any cycle doses, a whole silane, H2, O2, O3 and N2O, that is only among the forms in which it lands from the gas. Atoms count as bonded within 1.22 times the sum of their covalent radii plus 0.1 Å, and hollows of different stacking aren't told apart.", "search": "The learned potential PET-MAD began 18 scans and 40 guesses with the bonds half made, and refined the lowest, which it also tried at 24 other places. Another learned potential climbed from 32 copies of the lowest tops. DFT tried 1 of the lowest paths, and a lower one may exist. Moves between sites and conformers are taken to be faster than the step. One calculator jumped between all these structures, which is the likely cause of any warning on its trajectory's energy.", "known_errors": ["Against 15 barriers of small molecules on Ru, Rh, Ir and NiAl, derived from measurements (three are those of functionals that match molecular beams, one of them RPBE), the mean absolute error was 0.41 eV (46% of the mean size) in rev-vdW-DF2, 0.50 (55%) in r²SCAN+rVV10, 0.35 (39%) in optB88-vdW and 0.16 (18%) in RPBE. On average rev-vdW-DF2 put the 7 from the gas 0.56 eV (77%) too low, the 5 splittings on the surface 0.29 eV (31%) too low and the 3 recombinations 0.28 eV (22%) too high. In rev-vdW-DF2, 29 differences between them of over 0.2 eV (0.87 on average) were 58% off, and 86% had the right sign. So rev-vdW-DF2 missed our pass mark (0.2 eV and 25%, with differences under 50% off and 85% right in sign). RPBE met it. Trends between faces are barely tested. No measured case had a halogen, a precursor or a large ligand, or was on Mo or a silicide.", "In all 26 whole reactions that were checked against tabulated enthalpies (of metal halides, carbonyls and RuO₄), all four methods put the way from the gaseous precursor to the film too far uphill, by a mean 1.6 to 1.9 eV a molecule (47% to 57% of the mean size). Their spread doesn't show this error, and how it's shared among the steps is unknown.", "A random 162 steps were searched again on PET-MAD alone, about three times as hard and from another seed. In rev-vdW-DF2 its top was over 0.1 eV lower (about 14% of a typical barrier) in 24, and that much higher in 11. Only 10 of the lower ones were converged saddles that lead to the products, and those were at most 0.5 eV lower.", "As a test of the program alone, VASP made r²SCAN+rVV10 single points on the same structures for 1099 steps of smaller fragments without spin. Its barriers differed from our DFT code's by a mean 0.004 eV (0.6% of their mean size), and by at most 0.03."], "outcome": "The top is a saddle that was converged on DFT's forces, with a negative curvature along its mode. DFT relaxations from its two sides gave the structures before and after it. Those could stop at 0.05 eV/Å, so either may be a shelf and no true minimum.", "top_above_the_reactants_eV": {"rev-vdW-DF2": 0.02, "r²SCAN+rVV10": 0.03, "optB88-vdW": 0.02, "RPBE": 0.01, "range": "0.02 eV, of values near zero (0.01 eV without RPBE)"}, "reaction_energy_eV": {"rev-vdW-DF2": -0.26, "r²SCAN+rVV10": -0.25, "optB88-vdW": -0.27, "RPBE": -0.37, "range": "0.12 eV, 42% of their mean size (0.02 eV without RPBE)", "signs": "agree"}, "rates": {"about": "By transition-state theory, at kT/h over the highest in free energy of the top and the two sides, with no tunnelling, diffusion or count of equivalent paths. Where two fragments meet, a constant is per site, and is to be multiplied by both coverages. The adsorbate's atoms vibrate harmonically on a rigid slab, with imaginary modes and those under 50 cm⁻¹ raised to that, which understates the entropy of what is loosely bound.", "°C": [200, 300, 400], "forward": {"rev-vdW-DF2_zero_point_change_to_the_top_eV": 0.0, "rev-vdW-DF2_prefactor_over_the_top_at_300_°C_per_s": "2.2e+12", "log10_rate_constant_per_s": {"rev-vdW-DF2": [12.2, 12.2, 12.2], "r²SCAN+rVV10": [12.0, 12.1, 12.1], "optB88-vdW": [12.2, 12.2, 12.3], "RPBE": [12.3, 12.3, 12.3], "range": [0.3, 0.2, 0.2], "range_without_RPBE": [0.2, 0.1, 0.2]}}, "backward": {"rev-vdW-DF2_zero_point_change_to_the_top_eV": 0.0, "rev-vdW-DF2_prefactor_over_the_top_at_300_°C_per_s": "6.6e+11", "log10_rate_constant_per_s": {"rev-vdW-DF2": [8.9, 9.4, 9.8], "r²SCAN+rVV10": [8.9, 9.4, 9.7], "optB88-vdW": [8.8, 9.3, 9.7], "RPBE": [7.8, 8.5, 9.0], "range": [1.1, 0.9, 0.8], "range_without_RPBE": [0.1, 0.1, 0.1]}}}, "in_rev-vdW-DF2": {"apart": {"AlCl4*": "Al to 4 Al and 1 Ti; Cl to 1 Al (×4)", "AlCl3*": "Al to 4 Al and 1 Ti; Cl to 1 Al (×2)", "Cl*": "Cl to 2 Al"}, "along_the_path": {"before": {"eV_against_the_top_on_the_structures_mesh": -0.02, "parting_Al1–Cl3_Å": 2.41, "bonded": "Al to 4 Al and 1 Ti; Cl to 1 Al (×4)"}, "top": {"eV_against_the_top_on_the_structures_mesh": 0.0, "parting_Al1–Cl3_Å": 2.8, "bonded": "Al to 4 Al and 1 Ti; Cl to 1 Al (×4)"}, "after": {"eV_against_the_top_on_the_structures_mesh": -0.26, "parting_Al1–Cl3_Å": 3.87, "bonded": "Al to 4 Al and 1 Ti; Cl to 1 Al (×3); Cl to 2 Al"}}, "at_the_top": {"bonds_to_the_slab_Å": {"Al1–Ti(s)": [2.74], "Al1–Al(s)": [2.85, 2.87, 2.88, 2.94], "Cl2–Al(s)": [2.32], "Cl3–Al(s)": [2.25], "Cl4–Al(s)": [2.43], "Cl5–Al(s)": [2.42]}, "own_bonds_Å": {"Al1–Cl2": 2.47, "Al1–Cl3": 2.8, "Al1–Cl4": 2.33, "Al1–Cl5": 2.33}, "bader_charge_e": -2.12, "bader_charges_e": {"Al1": 1.28, "Cl2": -0.86, "Cl3": -0.83, "Cl4": -0.85, "Cl5": -0.85}, "work_function_eV": {"clean": 4.29, "with_it": 4.92}, "d_band_centre_of_the_bonded_atoms_when_clean_eV": 1.13, "largest_move_of_a_slab_atom_Å": 0.17, "wavenumbers_cm-1": "57i 55 67 71 128 142 151 157 165 177 199 241 259 306 356", "structure_Å": "Al1 0.00 0.00 1.55; Cl2 -1.68 -1.60 2.41; Cl3 1.92 1.86 2.38; Cl4 -1.41 1.59 2.50; Cl5 1.61 -1.37 2.53; Ti(s) 0.04 0.07 -1.19; Al(s) 2.11 1.51 0.16; Al(s) -2.01 1.52 0.15; Al(s) -2.06 -1.37 0.13; Al(s) 2.10 -1.37 0.15"}}, "run_times": ["a search for a fragment's poses with the learned potential PET-MAD (89 atoms): 941 s on 16 vCPUs (Intel Xeon).", "a search for a step's saddles with the learned potential PET-MAD (89 atoms): 1,062 s on 16 vCPUs (AMD EPYC).", "rev-vdW-DF2 search for a saddle and its ends in our DFT code, with the learned potential PET-MAD choosing the steps (89 atoms): 329 s on 16 vCPUs (AMD EPYC).", "rev-vdW-DF2 relaxation of a slab in our DFT code (84 atoms): 24 s on 16 vCPUs (AMD EPYC).", "rev-vdW-DF2 single point on a slab in our DFT code, with a search for lower electronic states, 3 runs (84 to 89 atoms): 22 to 276 s each on 16 vCPUs (AMD EPYC).", "r²SCAN+rVV10 single point on a slab in our DFT code, with a search for lower electronic states, 2 runs (84 to 89 atoms): 85 to 124 s each on 16 vCPUs (AMD EPYC).", "optB88-vdW single point on a slab in our DFT code, with a search for lower electronic states, 2 runs (84 to 89 atoms): 35 to 58 s each on 16 vCPUs (AMD EPYC, Intel Xeon).", "RPBE single point on a slab in our DFT code, with a search for lower electronic states, 2 runs (84 to 89 atoms): 26 to 33 s each on 16 vCPUs (AMD EPYC).", "searches for saddles and their ends with a learned potential, and not DFT (89 atoms): 33 s on one shared H100.", "rev-vdW-DF2 force constants of an adsorbate by finite differences in our DFT code (89 atoms): 362 s on 16 vCPUs (AMD EPYC)."]}